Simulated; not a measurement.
{"formula": "PbZrO3", "space_group": "Pbam", "property": "core-level binding energy in X-ray photoemission", "of": {"line": "Zr 3d5/2"}, "method": {"name": "HSE06 without the valence electrons' spin–orbit coupling, with a core electron taken out of one atom in a supercell of 80 atoms, and the valence electrons relaxed (ΔSCF)", "program": "dft", "known_error": "In our tests without moments, this calculation in HSE06 put 15 measured lines of elements past Ti too low by 0.4 to 2.8 eV, so only differences between one element's crystals should be set against measurements."}, "notes": ["The hole leaves the supercell charged. The DFT code adds 0.34 eV for its periodic images, with the electrons' permittivity of 5.5 to 5.8 that it gives in r²SCAN.", "Counted from the valence band's top, an energy tells as much of that top as of the atom's charge, and a spectrum that is counted from the Fermi level would lie higher.", "The energies are the calculation's own, with no measured line to set their scale. In the supercell, the DFT code's search for a lower state of the electrons was off. Satellites, vibrations and surfaces are left out.", "The remaining notes are on the crystal's structure and ground state.", "The gap in r²SCAN is typically 20 to 30% too narrow, by our tests.", "With spin–orbit coupling a gap in r²SCAN is usually too narrow, so it needn't be nearer the real one than the gap without."], "caution": "The crystal's structure or ground state is in some doubt; see the notes after the results.", "structure": {"cell": {"a": 5.917, "b": 11.825, "c": 8.221}, "sites": [["Pb", "4g", 0.2027, 0.1302, 0], ["Pb", "4h", 0.1936, 0.1243, 0.5], ["Zr", "8i", 0.2397, 0.3762, 0.2504], ["O", "4e", 0, 0, 0.2964], ["O", "4f", 0, 0.5, 0.269], ["O", "4g", 0.1987, 0.9031, 0], ["O", "4h", 0.2233, 0.8444, 0.5], ["O", "8i", 0.0328, 0.2383, 0.2205]], "relaxed_in": "r²SCAN", "starting_structure": "a measured one from the Crystallography Open Database"}, "values": {"binding_energy_from_the_valence_band_top_eV": 178.4, "counted_from": "the valence band's top"}, "ground_state": {"method": "r²SCAN", "program": "dft", "energy_above_hull_meV_per_atom": 34, "magnetic_order": "none"}, "notes_on_the_results": {"notes": ["The same calculation in plain r²SCAN gives 180.00 eV. Part of that difference is the core's own, and alike in all of the element's crystals.", "The remaining notes are on the crystal's structure and ground state.", "The ground state's band edges weren't searched for again with spin–orbit coupling, so its gap with that may be too wide."]}, "run_times": {"this_property": ["HSE06 single point (40 atoms, 8 k-points): 32 s on 16 vCPUs (AMD EPYC).", "r²SCAN DFPT permittivity and Born charges with their ground state (40 atoms, 16 k-points, 16-point k-mesh for the density and further k-points of its own for the field's response): 35 s on 16 vCPUs (AMD EPYC).", "pydefect, image-charge correction: 2 s on 4 vCPUs (AMD EPYC).", "HSE06 ΔSCF core-level binding energy from a ground state and a spin-polarised core-hole run (80 atoms, 4 k-points): 49 min on 32 vCPUs (AMD EPYC).", "r²SCAN single point (40 atoms, 8 k-points): 11 s on 4 vCPUs (AMD EPYC).", "r²SCAN ΔSCF core-level binding energy from a ground state and a spin-polarised core-hole run (80 atoms, 4 k-points): 70 s on 16 vCPUs (AMD EPYC).", "Together these used 27 vCPU-hours."]}}